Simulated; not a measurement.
{"formula": "AuPu(PO4)2", "space_group": "C2/m", "property": "band gap", "method": {"name": "HSE06, without phonons or spin–orbit coupling", "program": "dft", "known_error": "We have no test on such magnets, and in our tests on four magnetic dioxides of actinides HSE06 missed the measured gap by 0.3 eV on average."}, "notes": ["The least direct gap is taken within one spin.", "HSE06's band edges were sought on its k-mesh, at points where the ground state's bands lie at or near their edges, and where its own levels pointed to a narrower gap. So a place that symmetry doesn't fix is usually taken from those bands, and is only rough.", "HSE06 with spin–orbit coupling isn't set up here for magnets.", "Spin–orbit coupling, which is left out, splits a partly filled f shell, and may change this gap markedly.", "Coordinates of k are in the reciprocal axes of the conventional cell.", "The remaining notes are on the crystal's structure and ground state.", "A partly filled 5f shell has several states in r²SCAN, and a calculation can end in one that is up to 0.1 eV per atom above the lowest, with another gap and another ranking of the magnetic orders.", "Without a U, r²SCAN can turn an insulating oxide or halide with moments into a metal.", "r²SCAN can give a metal moments that are too large, or that the real one lacks, and can choose the wrong order."], "caution": "The crystal's structure or ground state is in some doubt; see the notes after the results.", "values": {"band_gap_eV": 1.18, "gap_type": "indirect", "valence_top_at": "Γ", "conduction_bottom_at": "near k = (0.02, 0.46, 0.49)", "least_direct_gap_eV": 1.24, "least_direct_gap_at": "Γ", "band_gap_with_spin_orbit_eV": null}, "structure": {"cell": {"a": 9.219, "b": 5.809, "c": 8.079, "beta": 105.98}, "sites": [["Au", "2a", 0, 0, 0], ["Pu", "2c", 0, 0, 0.5], ["P", "4i", 0.3083, 0, 0.2891], ["O", "4i", 0.2039, 0, 0.407], ["O", "4i", 0.2167, 0, 0.0943], ["O", "8j", 0.0944, 0.283, 0.6836]], "relaxed_in": "r²SCAN", "starting_structure": "a calculated one from the Alexandria database"}, "ground_state": {"method": "r²SCAN", "program": "dft", "energy_above_hull_meV_per_atom": 99, "band_gap_eV": 0.0, "band_gap_with_spin_orbit_eV": 0.0, "magnetic_order": "ferrimagnetic", "kind_of_order_is_decided_in_this_method": false}, "notes_on_the_results": {"notes": ["Both edges belong to the majority spin.", "The structure was relaxed as a metal's, since r²SCAN leaves it no gap.", "The remaining notes are on the crystal's structure and ground state.", "The ground state's moments on plutonium are the spins alone, without the orbital moments that spin–orbit coupling brings. The real moments on plutonium, and their order, may be quite different, or they may vanish.", "The magnetic order is undecided, since the lowest states are too close to rank with confidence.", "The ground state's Fermi level lies about 0.3 eV below a gap of about 0.9 eV, with 1 hole between them for every 12 atoms. r²SCAN puts the filled 5f levels of plutonium too high and the empty ones too low, which can close a gap, and then makes its magnetic order unreliable.", "Spin–orbit coupling takes the ground state's density of states at the Fermi level from 0.15 to 0.31 per eV per atom."]}, "run_times": {"this_property": ["HSE06 single point with band energies, 2 runs (12 atoms, 75 k-points, bands at 10 k-points, spin-polarised): 8.6 to 14 min each on 16 vCPUs (Intel Xeon).", "PBEsol+U single point, 2 runs (12 atoms, 16 k-points, spin-polarised): 11 to 16 s each on 4 vCPUs (Intel Xeon).", "PBEsol+U search for the lowest filling of the orbitals (12 atoms, 16 k-points, spin-polarised, light settings): 45 s on 4 vCPUs (Intel Xeon).", "Together these used 6.2 vCPU-hours."]}}